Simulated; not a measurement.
{"material": "amorphous Ga₂Si₂O₇ on GaN", "family": "amorphous insulators on GaN and silicon carbide", "design": {"channel": "GaN", "host": "Ga", "guest": "Si", "share": 0.5, "nitrogen": 0}, "what": "one periodic stack of amorphous Ga₂Si₂O₇ and GaN(0001), with two interfaces", "formula": "Ga142H18N120O86Si22", "method": "Quenched from the melt with the learned potential PET-MAD, and partly relaxed in r²SCAN with the channel's inner planes held. The barriers use this stack's line-up, HSE06 edges for the channel, and dielectric-dependent PBE0 edges for the vibrating glass. The channel is two mirrored halves, whose backs are capped with hydrogen and face each other across a gap.", "check_against_measurements": {"summary": "Barriers for holes were compared with 18 photoemission values from three groups, mostly of simple oxides on GaN. A change of insulator within one group's values was 0.63 eV off, against 1.03 eV for predicting no change, but among the metal oxides alone it was hardly better than predicting no change. Barriers for electrons failed the same check (1.6 eV off, no better than no change), and oxynitrides, the interface's own dipole and the other properties are unchecked.", "properties": {"barrier for holes": {"bar": "missed, with an error in a change of 0.63 eV, where 0.5 was allowed and predicting no change gives 1.03", "least_change_taken_as_resolved": "0.65 eV"}}, "failed": {"barrier for electrons": "an error in a change of 1.63 eV, against a bar of 0.50 and 1.60 for predicting no change"}}, "known_limit": "Against 12 measured cases on GaN and SiC, ten of this method's conduction edges were within about 0.8 eV, as often high as low. MgO's was about 3 eV too low, and that of an oxide of Al and Ti 1.5 eV too high. So a change in the barrier for electrons between insulators was no better than predicting none.", "caveats": ["By our own rule, a cell is partly crystallised if its cations' strongest Bragg peak is over half a perfect crystal's. Glassy ones have 0.15 to 0.4 of it, and some lie between.", "The hybrid's gaps of these glasses can miss those of real films by about 2 eV either way. Silica's is 9.9 eV against a measured 8.9 (Afanas'ev and Stesmans, 2000), and MgO's barriers on GaN are 2.3 eV for holes and 0.1 for electrons, against a measured 1.2 and 2.8 (Supardan and colleagues, 2019)."], "against_photoemission": "This very pair wasn't compared. In the check's Ga₂O₃ on GaN, the insulator's conduction edge over the channel's valence edge is 0.38 eV below one group's measured value, and the barrier for holes is within 0.1 eV of one group's measured value. In the check's SiO₂ on GaN, the barrier for holes is within 0.1 eV of the median of 2 series of measurements (whose values span 1.2 eV). This design may miss by another amount.", "quench_ps": 13.8, "partly_crystallised": false, "strongest_bragg_peak_of_the_cations": 0.205, "barriers_ev": {"electrons": 1.686, "holes": 1.997}, "r2scan_gap_at_one_k_point_ev": 2.179, "largest_force_left_ev_angstrom": 0.121, "structure_from_learned_potential": {"lattice_angstrom": [[9.567, 5.524, 0.0], [-9.567, 5.524, 0.0], [0.0, 0.0, 47.724]], "sites_fractional": [["Ga", 0.9953, 0.5068, 0.5865], ["Ga", 0.1718, 0.8348, 0.588], ["Ga", 0.9968, 1.0, 0.5834], ["Ga", 0.1606, 0.3311, 0.5857], ["Ga", 0.3304, 0.6533, 0.5901], ["Ga", 0.3273, 0.163, 0.5879], ["Ga", 0.4946, 0.5022, 0.591], ["Ga", 0.6632, 0.8322, 0.5885], ["Ga", 0.4965, 0.0015, 0.588], ["Ga", 0.6685, 0.3303, 0.5888], ["Ga", 0.8324, 0.6746, 0.5857], ["Ga", 0.8299, 0.1638, 0.5875], ["N", 0.1685, 0.6669, 0.5738], ["N", 0.3319, 0.0017, 0.5738], ["N", 0.1627, 0.1665, 0.5728], ["N", 0.3262, 0.4923, 0.5728], ["N", 0.4939, 0.8296, 0.5771], ["N", 0.499, 0.3337, 0.5778], ["N", 0.6612, 0.6653, 0.5746], ["N", 0.8292, 0.9987, 0.5731], ["N", 0.6647, 0.165, 0.5738], ["N", 0.8265, 0.5034, 0.5739], ["N", 0.0041, 0.8354, 0.5739], ["N", 0.9949, 0.3364, 0.5751], ["Ga", 0.1678, 0.6668, 0.5337], ["Ga", 0.3331, 0.0001, 0.5334], ["Ga", 0.167, 0.1674, 0.5325], ["Ga", 0.3328, 0.4998, 0.5331], ["Ga", 0.4985, 0.8323, 0.5347], ["Ga", 0.5003, 0.3343, 0.5349], ["Ga", 0.6649, 0.666, 0.5338], ["Ga", 0.8319, 0.9998, 0.5328], ["Ga", 0.6663, 0.1666, 0.5334], ["Ga", 0.8322, 0.5001, 0.5333], ["Ga", 0.0014, 0.833, 0.5329], ["Ga", 0.9994, 0.334, 0.5336], ["N", 0.0, 0.5, 0.5201], ["N", 0.1667, 0.8333, 0.5201], ["N", 0.0, 0.0, 0.5201], ["N", 0.1667, 0.3333, 0.5201], ["N", 0.3333, 0.6667, 0.5201], ["N", 0.3333, 0.1667, 0.5201], ["N", 0.5, 0.5, 0.5201], ["N", 0.6667, 0.8333, 0.5201], ["N", 0.5, 0.0, 0.5201], ["N", 0.6667, 0.3333, 0.5201], ["N", 0.8333, 0.6667, 0.5201], ["N", 0.8333, 0.1667, 0.5201], ["Ga", 0.0, 0.5, 0.4791], ["Ga", 0.1667, 0.8333, 0.4791], ["Ga", 0.0, 0.0, 0.4791], ["Ga", 0.1667, 0.3333, 0.4791], ["Ga", 0.3333, 0.6667, 0.4791], ["Ga", 0.3333, 0.1667, 0.4791], ["Ga", 0.5, 0.5, 0.4791], ["Ga", 0.6667, 0.8333, 0.4791], ["Ga", 0.5, 0.0, 0.4791], ["Ga", 0.6667, 0.3333, 0.4791], ["Ga", 0.8333, 0.6667, 0.4791], ["Ga", 0.8333, 0.1667, 0.4791], ["N", 0.1667, 0.6667, 0.4657], ["N", 0.3333, 1.0, 0.4657], ["N", 0.1667, 0.1667, 0.4657], ["N", 0.3333, 0.5, 0.4657], ["N", 0.5, 0.8333, 0.4657], ["N", 0.5, 0.3333, 0.4657], ["N", 0.6667, 0.6667, 0.4657], ["N", 0.8333, 1.0, 0.4657], ["N", 0.6667, 0.1667, 0.4657], ["N", 0.8333, 0.5, 0.4657], ["N", 0.0, 0.8333, 0.4657], ["N", 1.0, 0.3333, 0.4657], ["Ga", 0.1667, 0.6667, 0.4247], ["Ga", 0.3333, 1.0, 0.4247], ["Ga", 0.1667, 0.1667, 0.4247], ["Ga", 0.3333, 0.5, 0.4247], ["Ga", 0.5, 0.8333, 0.4247], ["Ga", 0.5, 0.3333, 0.4247], ["Ga", 0.6667, 0.6667, 0.4247], ["Ga", 0.8333, 1.0, 0.4247], ["Ga", 0.6667, 0.1667, 0.4247], ["Ga", 0.8333, 0.5, 0.4247], ["Ga", 0.0, 0.8333, 0.4247], ["Ga", 1.0, 0.3333, 0.4247], ["N", 0.0, 0.5, 0.4112], ["N", 0.1667, 0.8333, 0.4112], ["N", 0.0, 0.0, 0.4112], ["N", 0.1667, 0.3333, 0.4112], ["N", 0.3333, 0.6667, 0.4112], ["N", 0.3333, 0.1667, 0.4112], ["N", 0.5, 0.5, 0.4112], ["N", 0.6667, 0.8333, 0.4112], ["N", 0.5, 0.0, 0.4112], ["N", 0.6667, 0.3333, 0.4112], ["N", 0.8333, 0.6667, 0.4112], ["N", 0.8333, 0.1667, 0.4112], ["Ga", 0.0, 0.5, 0.3702], ["Ga", 0.1667, 0.8333, 0.3702], ["Ga", 0.0, 0.0, 0.3702], ["Ga", 0.1667, 0.3333, 0.3702], ["Ga", 0.3333, 0.6667, 0.3702], ["Ga", 0.3333, 0.1667, 0.3702], ["Ga", 0.5, 0.5, 0.3702], ["Ga", 0.6667, 0.8333, 0.3702], ["Ga", 0.5, 0.0, 0.3702], ["Ga", 0.6667, 0.3333, 0.3702], ["Ga", 0.8333, 0.6667, 0.3702], ["Ga", 0.8333, 0.1667, 0.3702], ["N", 0.1667, 0.6667, 0.3568], ["N", 0.3333, 1.0, 0.3568], ["N", 0.1667, 0.1667, 0.3568], ["N", 0.3333, 0.5, 0.3568], ["N", 0.5, 0.8333, 0.3568], ["N", 0.5, 0.3333, 0.3568], ["N", 0.6667, 0.6667, 0.3568], ["N", 0.8333, 1.0, 0.3568], ["N", 0.6667, 0.1667, 0.3568], ["N", 0.8333, 0.5, 0.3568], ["N", 0.0, 0.8333, 0.3568], ["N", 1.0, 0.3333, 0.3568], ["H", 0.3333, 1.0, 0.3354], ["H", 0.1667, 0.1667, 0.3354], ["H", 0.3333, 0.5, 0.3354], ["H", 0.5, 0.8333, 0.3354], ["H", 0.6667, 0.6667, 0.3354], ["H", 0.6667, 0.1667, 0.3354], ["H", 0.8333, 0.5, 0.3354], ["H", 0.0, 0.8333, 0.3354], ["H", 1.0, 0.3333, 0.3354], ["Ga", 0.0028, 0.5004, 0.9998], ["Ga", 0.1643, 0.8398, 0.0025], ["Ga", 0.9959, 0.0129, 0.9998], ["Ga", 0.1719, 0.3309, 0.9987], ["Ga", 0.337, 0.6644, 0.0013], ["Ga", 0.3386, 0.1678, 0.9998], ["Ga", 0.5075, 0.5004, 0.0017], ["Ga", 0.6678, 0.834, 0.0013], ["Ga", 0.4995, 0.9906, 0.0039], ["Ga", 0.673, 0.3227, 0.9958], ["Ga", 0.8391, 0.6684, 0.9998], ["Ga", 0.8455, 0.1683, 0.9951], ["N", 0.1691, 0.6699, 0.0124], ["N", 0.3351, 0.0009, 0.0143], ["N", 0.1726, 0.1668, 0.0132], ["N", 0.3367, 0.497, 0.0135], ["N", 0.4994, 0.8252, 0.0163], ["N", 0.5076, 0.3318, 0.0126], ["N", 0.6732, 0.6684, 0.0134], ["N", 0.8279, 0.9999, 0.0149], ["N", 0.6672, 0.1596, 0.0125], ["N", 0.8326, 0.4959, 0.012], ["N", 0.9963, 0.84, 0.0134], ["N", 0.0081, 0.3366, 0.0123], ["Ga", 0.167, 0.6666, 0.0542], ["Ga", 0.3337, 0.0008, 0.055], ["Ga", 0.1676, 0.1668, 0.0541], ["Ga", 0.3333, 0.4989, 0.0544], ["Ga", 0.5003, 0.8321, 0.0558], ["Ga", 0.5016, 0.3326, 0.0537], ["Ga", 0.6679, 0.6676, 0.0544], ["Ga", 0.8325, 0.0008, 0.0546], ["Ga", 0.6683, 0.167, 0.0535], ["Ga", 0.8321, 0.4984, 0.0536], ["Ga", 0.9984, 0.8346, 0.0544], ["Ga", 0.0006, 0.3327, 0.0534], ["N", 0.0, 0.5, 0.0678], ["N", 0.1667, 0.8333, 0.0678], ["N", 0.0, 0.0, 0.0678], ["N", 0.1667, 0.3333, 0.0678], ["N", 0.3333, 0.6667, 0.0678], ["N", 0.3333, 0.1667, 0.0678], ["N", 0.5, 0.5, 0.0678], ["N", 0.6667, 0.8333, 0.0678], ["N", 0.5, 0.0, 0.0678], ["N", 0.6667, 0.3333, 0.0678], ["N", 0.8333, 0.6667, 0.0678], ["N", 0.8333, 0.1667, 0.0678], ["Ga", 0.0, 0.5, 0.1088], ["Ga", 0.1667, 0.8333, 0.1088], ["Ga", 0.0, 0.0, 0.1088], ["Ga", 0.1667, 0.3333, 0.1088], ["Ga", 0.3333, 0.6667, 0.1088], ["Ga", 0.3333, 0.1667, 0.1088], ["Ga", 0.5, 0.5, 0.1088], ["Ga", 0.6667, 0.8333, 0.1088], ["Ga", 0.5, 0.0, 0.1088], ["Ga", 0.6667, 0.3333, 0.1088], ["Ga", 0.8333, 0.6667, 0.1088], ["Ga", 0.8333, 0.1667, 0.1088], ["N", 0.1667, 0.6667, 0.1223], ["N", 0.3333, 1.0, 0.1223], ["N", 0.1667, 0.1667, 0.1223], ["N", 0.3333, 0.5, 0.1223], ["N", 0.5, 0.8333, 0.1223], ["N", 0.5, 0.3333, 0.1223], ["N", 0.6667, 0.6667, 0.1223], ["N", 0.8333, 1.0, 0.1223], ["N", 0.6667, 0.1667, 0.1223], ["N", 0.8333, 0.5, 0.1223], ["N", 0.0, 0.8333, 0.1223], ["N", 1.0, 0.3333, 0.1223], ["Ga", 0.1667, 0.6667, 0.1633], ["Ga", 0.3333, 1.0, 0.1633], ["Ga", 0.1667, 0.1667, 0.1633], ["Ga", 0.3333, 0.5, 0.1633], ["Ga", 0.5, 0.8333, 0.1633], ["Ga", 0.5, 0.3333, 0.1633], ["Ga", 0.6667, 0.6667, 0.1633], ["Ga", 0.8333, 1.0, 0.1633], ["Ga", 0.6667, 0.1667, 0.1633], ["Ga", 0.8333, 0.5, 0.1633], ["Ga", 0.0, 0.8333, 0.1633], ["Ga", 1.0, 0.3333, 0.1633], ["N", 0.0, 0.5, 0.1767], ["N", 0.1667, 0.8333, 0.1767], ["N", 0.0, 0.0, 0.1767], ["N", 0.1667, 0.3333, 0.1767], ["N", 0.3333, 0.6667, 0.1767], ["N", 0.3333, 0.1667, 0.1767], ["N", 0.5, 0.5, 0.1767], ["N", 0.6667, 0.8333, 0.1767], ["N", 0.5, 0.0, 0.1767], ["N", 0.6667, 0.3333, 0.1767], ["N", 0.8333, 0.6667, 0.1767], ["N", 0.8333, 0.1667, 0.1767], ["Ga", 0.0, 0.5, 0.2177], ["Ga", 0.1667, 0.8333, 0.2177], ["Ga", 0.0, 0.0, 0.2177], ["Ga", 0.1667, 0.3333, 0.2177], ["Ga", 0.3333, 0.6667, 0.2177], ["Ga", 0.3333, 0.1667, 0.2177], ["Ga", 0.5, 0.5, 0.2177], ["Ga", 0.6667, 0.8333, 0.2177], ["Ga", 0.5, 0.0, 0.2177], ["Ga", 0.6667, 0.3333, 0.2177], ["Ga", 0.8333, 0.6667, 0.2177], ["Ga", 0.8333, 0.1667, 0.2177], ["N", 0.1667, 0.6667, 0.2311], ["N", 0.3333, 1.0, 0.2311], ["N", 0.1667, 0.1667, 0.2311], ["N", 0.3333, 0.5, 0.2311], ["N", 0.5, 0.8333, 0.2311], ["N", 0.5, 0.3333, 0.2311], ["N", 0.6667, 0.6667, 0.2311], ["N", 0.8333, 1.0, 0.2311], ["N", 0.6667, 0.1667, 0.2311], ["N", 0.8333, 0.5, 0.2311], ["N", 0.0, 0.8333, 0.2311], ["N", 1.0, 0.3333, 0.2311], ["H", 0.3333, 1.0, 0.2525], ["H", 0.1667, 0.1667, 0.2525], ["H", 0.3333, 0.5, 0.2525], ["H", 0.5, 0.8333, 0.2525], ["H", 0.6667, 0.6667, 0.2525], ["H", 0.6667, 0.1667, 0.2525], ["H", 0.8333, 0.5, 0.2525], ["H", 0.0, 0.8333, 0.2525], ["H", 1.0, 0.3333, 0.2525], ["O", 0.2028, 0.8274, 0.6261], ["O", 0.5433, 0.6817, 0.8648], ["O", 0.3762, 0.4044, 0.6729], ["O", 0.4501, 0.9184, 0.9676], ["Ga", 0.6788, 0.3432, 0.8444], ["O", 0.6159, 0.4552, 0.64], ["O", 0.4986, 0.8313, 0.9175], ["O", 0.3176, 0.4477, 0.85], ["O", 0.4536, 0.1582, 0.7531], ["O", 0.9729, 0.9092, 0.7891], ["O", 0.8103, 0.277, 0.9673], ["Si", 0.3299, 0.0062, 0.7617], ["Si", 0.9034, 0.659, 0.8358], ["O", 0.4658, 0.0757, 0.9267], ["Ga", 0.2502, 0.0717, 0.6859], ["O", 0.7034, 0.9229, 0.7061], ["Ga", 0.0447, 0.7011, 0.9432], ["Si", 0.8019, 0.2549, 0.6447], ["O", 0.8574, 0.8695, 0.6709], ["Ga", 0.3682, 0.5015, 0.9446], ["O", 0.1689, 0.6517, 0.7527], ["Ga", 0.5109, 0.355, 0.669], ["O", 0.1775, 0.4364, 0.679], ["O", 0.6581, 0.4513, 0.7768], ["Ga", 0.3165, 0.9409, 0.9461], ["O", 0.8687, 0.5706, 0.6766], ["O", 0.8262, 0.949, 0.8789], ["O", 0.9327, 0.9022, 0.7226], ["O", 0.0136, 0.5287, 0.9599], ["O", 0.3839, 0.7169, 0.7172], ["O", 0.3091, 0.211, 0.7123], ["O", 0.7098, 0.856, 0.6256], ["O", 0.9914, 0.0044, 0.625], ["O", 0.0463, 0.1511, 0.8522], ["O", 0.9675, 0.1171, 0.9706], ["O", 0.2314, 0.7577, 0.9321], ["O", 0.4469, 0.4354, 0.7535], ["Ga", 0.5391, 0.5389, 0.8868], ["Si", 0.9959, 0.0472, 0.8792], ["O", 0.3821, 0.662, 0.9625], ["O", 0.2797, 0.6405, 0.8761], ["Si", 0.5799, 0.5436, 0.7745], ["O", 0.5671, 0.1977, 0.8662], ["O", 0.7441, 0.3317, 0.8109], ["Ga", 0.7182, 0.8343, 0.8517], ["O", 0.2703, 0.8946, 0.8842], ["O", 0.6992, 0.5834, 0.9081], ["O", 0.8514, 0.7202, 0.6252], ["O", 0.2405, 0.6027, 0.6263], ["Si", 0.4579, 0.2515, 0.8748], ["Si", 0.1095, 0.8328, 0.8779], ["O", 0.2143, 0.3494, 0.9599], ["O", 0.5294, 0.5234, 0.9627], ["O", 0.6021, 0.3885, 0.7053], ["O", 0.9905, 0.3239, 0.9253], ["Si", 0.9061, 0.3805, 0.9419], ["Si", 0.0129, 0.5674, 0.7406], ["Ga", 0.7599, 0.565, 0.7037], ["Ga", 0.0561, 0.2135, 0.9381], ["Ga", 0.84, 0.5535, 0.8948], ["Ga", 0.6812, 0.5279, 0.9452], ["Si", 0.3788, 0.6055, 0.7976], ["O", 0.838, 0.1591, 0.6256], ["O", 0.7022, 0.6993, 0.7677], ["O", 0.6091, 0.3358, 0.956], ["Ga", 0.2288, 0.3215, 0.7007], ["O", 0.5008, 0.054, 0.6241], ["O", 0.2138, 0.2213, 0.7997], ["O", 0.159, 0.3002, 0.6258], ["Ga", 0.4693, 0.3014, 0.7335], ["O", 0.4559, 0.2851, 0.9089], ["O", 0.1385, 0.8925, 0.6948], ["O", 0.3849, 0.9041, 0.7506], ["O", 0.0583, 0.745, 0.8484], ["O", 0.2663, 0.1345, 0.6245], ["Ga", 0.2375, 0.3429, 0.7687], ["Ga", 0.3015, 0.4764, 0.6459], ["Ga", 0.2236, 0.2655, 0.841], ["O", 0.4239, 0.7099, 0.771], ["O", 0.853, 0.6548, 0.9603], ["Si", 0.5053, 0.8217, 0.9506], ["O", 0.0068, 0.7131, 0.9034], ["Si", 0.1459, 0.6721, 0.6376], ["O", 0.1728, 0.9529, 0.7472], ["O", 0.8053, 0.7279, 0.8363], ["O", 0.9022, 0.6033, 0.8047], ["O", 0.0056, 0.4742, 0.7142], ["Si", 0.054, 0.8596, 0.7241], ["O", 0.1423, 0.8689, 0.9645], ["O", 0.4524, 0.9224, 0.6739], ["O", 0.834, 0.5157, 0.8572], ["O", 0.0568, 0.9408, 0.8756], ["O", 0.7614, 0.3482, 0.6236], ["O", 0.2889, 0.9997, 0.7943], ["Si", 0.1395, 0.1487, 0.6369], ["O", 0.4278, 0.1497, 0.669], ["Si", 0.7998, 0.4578, 0.7885], ["O", 0.4949, 0.5536, 0.8012], ["Si", 0.8434, 0.8566, 0.6378], ["O", 0.3777, 0.6857, 0.8254], ["Ga", 0.1445, 0.0318, 0.7963], ["O", 0.8932, 0.4601, 0.762], ["O", 0.9901, 0.5746, 0.623], ["Si", 0.0554, 0.4793, 0.6824], ["Si", 0.7941, 0.8458, 0.7028], ["O", 0.6993, 0.8846, 0.8171], ["O", 0.967, 0.6849, 0.7304], ["O", 0.1576, 0.3172, 0.7351], ["O", 0.2299, 0.4718, 0.7903], ["Ga", 0.3336, 0.7827, 0.8995], ["Ga", 0.7914, 0.8236, 0.7965], ["O", 0.4478, 0.5699, 0.6215], ["Si", 0.3374, 0.7403, 0.7479], ["O", 0.5567, 0.4151, 0.8624], ["Ga", 0.5236, 0.8611, 0.6997], ["O", 0.3942, 0.5039, 0.9085], ["O", 0.8236, 0.429, 0.9208], ["O", 0.3144, 0.1833, 0.8583], ["O", 0.1314, 0.6386, 0.6705], ["O", 0.6933, 0.6804, 0.7076], ["O", 0.6728, 0.1711, 0.6663], ["O", 0.0627, 0.12, 0.9088], ["O", 0.6533, 0.8563, 0.9635], ["O", 0.9312, 0.3631, 0.6636], ["Ga", 0.8079, 0.5337, 0.6412], ["O", 0.1386, 0.1437, 0.6707], ["Si", 0.5109, 0.067, 0.6572], ["Si", 0.4726, 0.2154, 0.9378], ["Si", 0.371, 0.6098, 0.8549], ["O", 0.3435, 0.1516, 0.9607]]}, "structure_after_r2scan": {"lattice_angstrom": [[9.567, 5.524, 0.0], [-9.567, 5.524, 0.0], [0.0, 0.0, 47.724]], "sites_fractional": [["Ga", 0.9973, 0.506, 0.5866], ["Ga", 0.1736, 0.8344, 0.5883], ["Ga", 0.9995, 0.0003, 0.5838], ["Ga", 0.1638, 0.3313, 0.5864], ["Ga", 0.3313, 0.6551, 0.5895], ["Ga", 0.3303, 0.1633, 0.5882], ["Ga", 0.4976, 0.5023, 0.5908], ["Ga", 0.6666, 0.8324, 0.5888], ["Ga", 0.499, 0.0016, 0.5885], ["Ga", 0.6716, 0.3301, 0.5891], ["Ga", 0.8345, 0.674, 0.586], ["Ga", 0.8325, 0.1638, 0.5876], ["N", 0.1697, 0.6669, 0.5737], ["N", 0.3343, 0.0014, 0.5741], ["N", 0.1655, 0.1668, 0.5731], ["N", 0.3287, 0.4935, 0.5733], ["N", 0.4968, 0.8301, 0.5772], ["N", 0.5018, 0.3336, 0.5778], ["N", 0.664, 0.6657, 0.5746], ["N", 0.8322, 0.9989, 0.5733], ["N", 0.667, 0.1648, 0.574], ["N", 0.8292, 0.5036, 0.5742], ["N", 0.006, 0.8356, 0.5741], ["N", 0.9982, 0.3365, 0.5753], ["Ga", 0.1677, 0.667, 0.5336], ["Ga", 0.3334, 0.0001, 0.5336], ["Ga", 0.1673, 0.1675, 0.5327], ["Ga", 0.3329, 0.4998, 0.5333], ["Ga", 0.499, 0.8326, 0.5347], ["Ga", 0.5006, 0.3342, 0.535], ["Ga", 0.6654, 0.6661, 0.5338], ["Ga", 0.8323, 0.9999, 0.5329], ["Ga", 0.6665, 0.1664, 0.5336], ["Ga", 0.8324, 0.5002, 0.5334], ["Ga", 0.0016, 0.8332, 0.5331], ["Ga", 1.0, 0.3341, 0.5338], ["N", 0.0, 0.5, 0.5201], ["N", 0.1667, 0.8333, 0.5201], ["N", 0.0, 0.0, 0.5201], ["N", 0.1667, 0.3333, 0.5201], ["N", 0.3333, 0.6667, 0.5201], ["N", 0.3333, 0.1667, 0.5201], ["N", 0.5, 0.5, 0.5201], ["N", 0.6667, 0.8333, 0.5201], ["N", 0.5, 0.0, 0.5201], ["N", 0.6667, 0.3333, 0.5201], ["N", 0.8333, 0.6667, 0.5201], ["N", 0.8333, 0.1667, 0.5201], ["Ga", 0.0, 0.5, 0.4791], ["Ga", 0.1667, 0.8333, 0.4791], ["Ga", 0.0, 0.0, 0.4791], ["Ga", 0.1667, 0.3333, 0.4791], ["Ga", 0.3333, 0.6667, 0.4791], ["Ga", 0.3333, 0.1667, 0.4791], ["Ga", 0.5, 0.5, 0.4791], ["Ga", 0.6667, 0.8333, 0.4791], ["Ga", 0.5, 0.0, 0.4791], ["Ga", 0.6667, 0.3333, 0.4791], ["Ga", 0.8333, 0.6667, 0.4791], ["Ga", 0.8333, 0.1667, 0.4791], ["N", 0.1667, 0.6667, 0.4657], ["N", 0.3333, 1.0, 0.4657], ["N", 0.1667, 0.1667, 0.4657], ["N", 0.3333, 0.5, 0.4657], ["N", 0.5, 0.8333, 0.4657], ["N", 0.5, 0.3333, 0.4657], ["N", 0.6667, 0.6667, 0.4657], ["N", 0.8333, 1.0, 0.4657], ["N", 0.6667, 0.1667, 0.4657], ["N", 0.8333, 0.5, 0.4657], ["N", 0.0, 0.8333, 0.4657], ["N", 1.0, 0.3333, 0.4657], ["Ga", 0.1667, 0.6667, 0.4247], ["Ga", 0.3333, 1.0, 0.4247], ["Ga", 0.1667, 0.1667, 0.4247], ["Ga", 0.3333, 0.5, 0.4247], ["Ga", 0.5, 0.8333, 0.4247], ["Ga", 0.5, 0.3333, 0.4247], ["Ga", 0.6667, 0.6667, 0.4247], ["Ga", 0.8333, 1.0, 0.4247], ["Ga", 0.6667, 0.1667, 0.4247], ["Ga", 0.8333, 0.5, 0.4247], ["Ga", 0.0, 0.8333, 0.4247], ["Ga", 1.0, 0.3333, 0.4247], ["N", 0.0, 0.5, 0.4112], ["N", 0.1667, 0.8333, 0.4112], ["N", 0.0, 0.0, 0.4112], ["N", 0.1667, 0.3333, 0.4112], ["N", 0.3333, 0.6667, 0.4112], ["N", 0.3333, 0.1667, 0.4112], ["N", 0.5, 0.5, 0.4112], ["N", 0.6667, 0.8333, 0.4112], ["N", 0.5, 0.0, 0.4112], ["N", 0.6667, 0.3333, 0.4112], ["N", 0.8333, 0.6667, 0.4112], ["N", 0.8333, 0.1667, 0.4112], ["Ga", 0.0, 0.5, 0.3702], ["Ga", 0.1667, 0.8333, 0.3702], ["Ga", 0.0, 0.0, 0.3702], ["Ga", 0.1667, 0.3333, 0.3702], ["Ga", 0.3333, 0.6667, 0.3702], ["Ga", 0.3333, 0.1667, 0.3702], ["Ga", 0.5, 0.5, 0.3702], ["Ga", 0.6667, 0.8333, 0.3702], ["Ga", 0.5, 0.0, 0.3702], ["Ga", 0.6667, 0.3333, 0.3702], ["Ga", 0.8333, 0.6667, 0.3702], ["Ga", 0.8333, 0.1667, 0.3702], ["N", 0.1667, 0.6667, 0.3568], ["N", 0.3333, 1.0, 0.3568], ["N", 0.1667, 0.1667, 0.3568], ["N", 0.3333, 0.5, 0.3568], ["N", 0.5, 0.8333, 0.3568], ["N", 0.5, 0.3333, 0.3568], ["N", 0.6667, 0.6667, 0.3568], ["N", 0.8333, 1.0, 0.3568], ["N", 0.6667, 0.1667, 0.3568], ["N", 0.8333, 0.5, 0.3568], ["N", 0.0, 0.8333, 0.3568], ["N", 1.0, 0.3333, 0.3568], ["H", 0.3333, 1.0, 0.3354], ["H", 0.1667, 0.1667, 0.3354], ["H", 0.3333, 0.5, 0.3354], ["H", 0.5, 0.8333, 0.3354], ["H", 0.6667, 0.6667, 0.3354], ["H", 0.6667, 0.1667, 0.3354], ["H", 0.8333, 0.5, 0.3354], ["H", 0.0, 0.8333, 0.3354], ["H", 1.0, 0.3333, 0.3354], ["Ga", 0.0012, 0.5013, 0.9999], ["Ga", 0.1628, 0.8407, 0.0025], ["Ga", 0.9946, 0.0141, 0.9997], ["Ga", 0.1703, 0.3321, 0.9988], ["Ga", 0.3358, 0.6652, 0.0015], ["Ga", 0.3377, 0.1694, 0.9998], ["Ga", 0.5061, 0.501, 0.0015], ["Ga", 0.6666, 0.8357, 0.0012], ["Ga", 0.4976, 0.9912, 0.0039], ["Ga", 0.6731, 0.3239, 0.9959], ["Ga", 0.837, 0.6694, 0.9998], ["Ga", 0.8439, 0.1701, 0.9956], ["N", 0.1682, 0.671, 0.0125], ["N", 0.3338, 0.0021, 0.0143], ["N", 0.1715, 0.1681, 0.0131], ["N", 0.3361, 0.4981, 0.0135], ["N", 0.4981, 0.8263, 0.0162], ["N", 0.5074, 0.3331, 0.0125], ["N", 0.6715, 0.6695, 0.0133], ["N", 0.8269, 0.0006, 0.015], ["N", 0.6659, 0.1599, 0.0125], ["N", 0.8319, 0.4976, 0.0122], ["N", 0.9949, 0.8408, 0.0133], ["N", 0.0069, 0.3379, 0.0125], ["Ga", 0.1669, 0.6668, 0.0542], ["Ga", 0.3336, 0.001, 0.0549], ["Ga", 0.1674, 0.1669, 0.0541], ["Ga", 0.3332, 0.4991, 0.0544], ["Ga", 0.5003, 0.8322, 0.0558], ["Ga", 0.5016, 0.3328, 0.0537], ["Ga", 0.6678, 0.6678, 0.0543], ["Ga", 0.8322, 0.0007, 0.0547], ["Ga", 0.668, 0.167, 0.0535], ["Ga", 0.832, 0.4987, 0.0536], ["Ga", 0.998, 0.8347, 0.0544], ["Ga", 0.0005, 0.333, 0.0536], ["N", 0.0, 0.5, 0.0678], ["N", 0.1667, 0.8333, 0.0678], ["N", 0.0, 0.0, 0.0678], ["N", 0.1667, 0.3333, 0.0678], ["N", 0.3333, 0.6667, 0.0678], ["N", 0.3333, 0.1667, 0.0678], ["N", 0.5, 0.5, 0.0678], ["N", 0.6667, 0.8333, 0.0678], ["N", 0.5, 0.0, 0.0678], ["N", 0.6667, 0.3333, 0.0678], ["N", 0.8333, 0.6667, 0.0678], ["N", 0.8333, 0.1667, 0.0678], ["Ga", 0.0, 0.5, 0.1088], ["Ga", 0.1667, 0.8333, 0.1088], ["Ga", 0.0, 0.0, 0.1088], ["Ga", 0.1667, 0.3333, 0.1088], ["Ga", 0.3333, 0.6667, 0.1088], ["Ga", 0.3333, 0.1667, 0.1088], ["Ga", 0.5, 0.5, 0.1088], ["Ga", 0.6667, 0.8333, 0.1088], ["Ga", 0.5, 0.0, 0.1088], ["Ga", 0.6667, 0.3333, 0.1088], ["Ga", 0.8333, 0.6667, 0.1088], ["Ga", 0.8333, 0.1667, 0.1088], ["N", 0.1667, 0.6667, 0.1223], ["N", 0.3333, 1.0, 0.1223], ["N", 0.1667, 0.1667, 0.1223], ["N", 0.3333, 0.5, 0.1223], ["N", 0.5, 0.8333, 0.1223], ["N", 0.5, 0.3333, 0.1223], ["N", 0.6667, 0.6667, 0.1223], ["N", 0.8333, 1.0, 0.1223], ["N", 0.6667, 0.1667, 0.1223], ["N", 0.8333, 0.5, 0.1223], ["N", 0.0, 0.8333, 0.1223], ["N", 1.0, 0.3333, 0.1223], ["Ga", 0.1667, 0.6667, 0.1633], ["Ga", 0.3333, 1.0, 0.1633], ["Ga", 0.1667, 0.1667, 0.1633], ["Ga", 0.3333, 0.5, 0.1633], ["Ga", 0.5, 0.8333, 0.1633], ["Ga", 0.5, 0.3333, 0.1633], ["Ga", 0.6667, 0.6667, 0.1633], ["Ga", 0.8333, 1.0, 0.1633], ["Ga", 0.6667, 0.1667, 0.1633], ["Ga", 0.8333, 0.5, 0.1633], ["Ga", 0.0, 0.8333, 0.1633], ["Ga", 1.0, 0.3333, 0.1633], ["N", 0.0, 0.5, 0.1767], ["N", 0.1667, 0.8333, 0.1767], ["N", 0.0, 0.0, 0.1767], ["N", 0.1667, 0.3333, 0.1767], ["N", 0.3333, 0.6667, 0.1767], ["N", 0.3333, 0.1667, 0.1767], ["N", 0.5, 0.5, 0.1767], ["N", 0.6667, 0.8333, 0.1767], ["N", 0.5, 0.0, 0.1767], ["N", 0.6667, 0.3333, 0.1767], ["N", 0.8333, 0.6667, 0.1767], ["N", 0.8333, 0.1667, 0.1767], ["Ga", 0.0, 0.5, 0.2177], ["Ga", 0.1667, 0.8333, 0.2177], ["Ga", 0.0, 0.0, 0.2177], ["Ga", 0.1667, 0.3333, 0.2177], ["Ga", 0.3333, 0.6667, 0.2177], ["Ga", 0.3333, 0.1667, 0.2177], ["Ga", 0.5, 0.5, 0.2177], ["Ga", 0.6667, 0.8333, 0.2177], ["Ga", 0.5, 0.0, 0.2177], ["Ga", 0.6667, 0.3333, 0.2177], ["Ga", 0.8333, 0.6667, 0.2177], ["Ga", 0.8333, 0.1667, 0.2177], ["N", 0.1667, 0.6667, 0.2311], ["N", 0.3333, 1.0, 0.2311], ["N", 0.1667, 0.1667, 0.2311], ["N", 0.3333, 0.5, 0.2311], ["N", 0.5, 0.8333, 0.2311], ["N", 0.5, 0.3333, 0.2311], ["N", 0.6667, 0.6667, 0.2311], ["N", 0.8333, 1.0, 0.2311], ["N", 0.6667, 0.1667, 0.2311], ["N", 0.8333, 0.5, 0.2311], ["N", 0.0, 0.8333, 0.2311], ["N", 1.0, 0.3333, 0.2311], ["H", 0.3333, 1.0, 0.2525], ["H", 0.1667, 0.1667, 0.2525], ["H", 0.3333, 0.5, 0.2525], ["H", 0.5, 0.8333, 0.2525], ["H", 0.6667, 0.6667, 0.2525], ["H", 0.6667, 0.1667, 0.2525], ["H", 0.8333, 0.5, 0.2525], ["H", 0.0, 0.8333, 0.2525], ["H", 1.0, 0.3333, 0.2525], ["O", 0.2077, 0.8261, 0.6263], ["O", 0.5375, 0.6812, 0.8655], ["O", 0.3843, 0.4028, 0.6739], ["O", 0.4461, 0.9196, 0.9675], ["Ga", 0.678, 0.3404, 0.8444], ["O", 0.626, 0.4513, 0.6416], ["O", 0.4929, 0.8324, 0.9174], ["O", 0.3148, 0.4467, 0.8508], ["O", 0.4532, 0.1574, 0.7554], ["O", 0.9728, 0.9016, 0.7926], ["O", 0.8101, 0.2844, 0.9681], ["Si", 0.3318, 0.0032, 0.7634], ["Si", 0.8968, 0.657, 0.8358], ["O", 0.4581, 0.0749, 0.9263], ["Ga", 0.2587, 0.0719, 0.6867], ["O", 0.7105, 0.9204, 0.7063], ["Ga", 0.0392, 0.7026, 0.9429], ["Si", 0.8101, 0.2545, 0.6447], ["O", 0.8648, 0.868, 0.6711], ["Ga", 0.3648, 0.5029, 0.9446], ["O", 0.1729, 0.65, 0.7532], ["Ga", 0.5206, 0.3552, 0.6707], ["O", 0.1865, 0.4371, 0.6797], ["O", 0.6614, 0.4538, 0.7749], ["Ga", 0.3115, 0.9396, 0.9459], ["O", 0.8762, 0.5656, 0.6774], ["O", 0.8209, 0.9489, 0.8791], ["O", 0.94, 0.9013, 0.7229], ["O", 0.0133, 0.5326, 0.96], ["O", 0.389, 0.7175, 0.7179], ["O", 0.3179, 0.2105, 0.7131], ["O", 0.716, 0.8539, 0.6257], ["O", 0.9979, 0.0032, 0.6254], ["O", 0.042, 0.1588, 0.8535], ["O", 0.9642, 0.1188, 0.9708], ["O", 0.2246, 0.758, 0.9313], ["O", 0.4473, 0.4353, 0.7537], ["Ga", 0.5303, 0.5336, 0.8866], ["Si", 0.9902, 0.0493, 0.8796], ["O", 0.3789, 0.6633, 0.9625], ["O", 0.2743, 0.6411, 0.876], ["Si", 0.5809, 0.5449, 0.7743], ["O", 0.5633, 0.1961, 0.8661], ["O", 0.7412, 0.3317, 0.8104], ["Ga", 0.7119, 0.8324, 0.8523], ["O", 0.2651, 0.8965, 0.8835], ["O", 0.6916, 0.5819, 0.9079], ["O", 0.8567, 0.7179, 0.6256], ["O", 0.251, 0.6049, 0.6264], ["Si", 0.454, 0.2499, 0.8743], ["Si", 0.104, 0.8358, 0.8774], ["O", 0.2088, 0.3529, 0.9599], ["O", 0.526, 0.523, 0.9625], ["O", 0.6109, 0.3888, 0.707], ["O", 0.9836, 0.3243, 0.9253], ["Si", 0.9038, 0.3852, 0.9423], ["Si", 0.018, 0.5654, 0.7408], ["Ga", 0.771, 0.5645, 0.7049], ["Ga", 0.0507, 0.2153, 0.9383], ["Ga", 0.8353, 0.5576, 0.8946], ["Ga", 0.6774, 0.5259, 0.9449], ["Si", 0.3788, 0.5994, 0.7981], ["O", 0.8438, 0.1567, 0.6256], ["O", 0.701, 0.7026, 0.7683], ["O", 0.6044, 0.3344, 0.9556], ["Ga", 0.236, 0.3197, 0.7013], ["O", 0.5063, 0.0519, 0.6249], ["O", 0.2106, 0.2154, 0.8003], ["O", 0.1639, 0.2992, 0.6265], ["Ga", 0.4765, 0.3019, 0.7351], ["O", 0.4514, 0.2846, 0.9084], ["O", 0.1486, 0.8925, 0.6958], ["O", 0.3883, 0.9027, 0.752], ["O", 0.0516, 0.7456, 0.8483], ["O", 0.2733, 0.1362, 0.6249], ["Ga", 0.237, 0.3364, 0.769], ["Ga", 0.3097, 0.4741, 0.6466], ["Ga", 0.2188, 0.2646, 0.8411], ["O", 0.425, 0.7038, 0.7714], ["O", 0.8487, 0.6546, 0.9603], ["Si", 0.5016, 0.8229, 0.9505], ["O", 0.0002, 0.7193, 0.9032], ["Si", 0.154, 0.6713, 0.6377], ["O", 0.1747, 0.9489, 0.7486], ["O", 0.7949, 0.7215, 0.8369], ["O", 0.897, 0.603, 0.8047], ["O", 0.013, 0.4727, 0.7145], ["Si", 0.0608, 0.8584, 0.7246], ["O", 0.1386, 0.8689, 0.9646], ["O", 0.4616, 0.9246, 0.6752], ["O", 0.8296, 0.5141, 0.8573], ["O", 0.0534, 0.9453, 0.8746], ["O", 0.7708, 0.3477, 0.6233], ["O", 0.2885, 0.993, 0.796], ["Si", 0.1457, 0.1481, 0.6376], ["O", 0.4365, 0.1501, 0.6699], ["Si", 0.7998, 0.4577, 0.7881], ["O", 0.4966, 0.5498, 0.8018], ["Si", 0.8497, 0.855, 0.6381], ["O", 0.3744, 0.6813, 0.8253], ["Ga", 0.1454, 0.0265, 0.7979], ["O", 0.8966, 0.4602, 0.7621], ["O", 0.9978, 0.5732, 0.6234], ["Si", 0.0631, 0.4784, 0.6827], ["Si", 0.8017, 0.8439, 0.703], ["O", 0.6979, 0.8863, 0.8177], ["O", 0.972, 0.6826, 0.7303], ["O", 0.1597, 0.3109, 0.7352], ["O", 0.2307, 0.4651, 0.7908], ["Ga", 0.3291, 0.7854, 0.8989], ["Ga", 0.7894, 0.8223, 0.7976], ["O", 0.4568, 0.5616, 0.623], ["Si", 0.3416, 0.7397, 0.7486], ["O", 0.5523, 0.4135, 0.862], ["Ga", 0.5307, 0.8589, 0.7005], ["O", 0.386, 0.4992, 0.9085], ["O", 0.823, 0.4376, 0.9214], ["O", 0.3101, 0.1818, 0.8579], ["O", 0.1396, 0.6378, 0.6707], ["O", 0.7018, 0.6785, 0.7078], ["O", 0.6817, 0.1725, 0.6665], ["O", 0.0552, 0.1167, 0.9097], ["O", 0.6494, 0.8579, 0.9634], ["O", 0.9406, 0.3617, 0.6635], ["Ga", 0.8173, 0.5322, 0.6419], ["O", 0.1455, 0.142, 0.6714], ["Si", 0.5192, 0.0679, 0.6579], ["Si", 0.4668, 0.2154, 0.9376], ["Si", 0.3666, 0.6091, 0.8553], ["O", 0.3395, 0.1539, 0.9608]]}, "definitions": "The barrier for holes is the channel's valence edge less the insulator's, and that for electrons is the insulator's conduction edge less the channel's. By our own rule, the glass's valence edge passes over one filled level for every 20 anions, which in oxides usually puts it 0.2 to 0.7 eV under the highest, and with nitrogen can put it further. Its conduction edge passes over up to as many empty levels that are spread over fewer than ten atoms.", "run_times": ["r²SCAN and HSE06 on the channel's crystal (4 atoms): 11 s on 16 vCPUs (Intel Xeon).", "melt, quench and vibrations of the glass with PET-MAD, 6 runs (121 atoms): 2,472 to 2,570 s each on 4 vCPUs (AMD EPYC).", "r²SCAN relaxation of the glass in the DFT code, 6 runs (121 atoms): 271 to 536 s each on 16 vCPUs (AMD EPYC, Intel Xeon).", "levels of the glass in the DFT code, once with HSE06 and twice with dielectric-dependent PBE0, 6 runs (121 atoms): 306 to 722 s each on 16 vCPUs (AMD EPYC).", "melt and quench of the insulator on the channel with PET-MAD, 10 runs (298 atoms): 1,031 to 2,038 s each on 16 vCPUs (AMD EPYC, Intel Xeon).", "r²SCAN relaxation of the stack in the DFT code, 10 runs (388 atoms): 245 to 901 s each on 16 vCPUs (AMD EPYC, Intel Xeon)."]}